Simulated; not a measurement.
{"formula": "TiNiRhCu", "space_group": "Pmmm", "property": "orbital make-up of the electronic states", "method": {"name": "r²SCAN, with Löwdin's projections of the states", "program": "our DFT code", "known_error": "In our tests on 61 crystals, our DFT code and VASP agreed within 0.05 eV on a centre and 1 point on a share nine times in ten, but another choice of orbitals often changes a share by 10 to 60% of itself, and typically moves a centre by 0.1 eV, or by 0.3 for an early metal's d and 0.7 for a metal's p."}, "notes": ["Our DFT code projects the states on free atoms' orbitals, made orthogonal by Löwdin's method, and our own script averages over energy, so counts and shares are approximate.", "A shell's centre is the mean energy of the middle 80% of its filled states, over all its element's atoms, and its marks are the means around their 10% and 90% points. Its count includes its share of the bonds, so a formally empty shell has one too.", "Energies are from the Fermi level, and states are counted down to −12 eV, or −17 for Ti 3d. A shell may have gaps between its marks, so its centre is a mean and needn't be a level. Weight in a distant band can pull a mark far out, and the centre too.", "Densities of states are of both spins, and are converged to about 5%, except beside narrow peaks and in dips. Those at the Fermi level are averaged over about 0.1 eV, so beside a steep edge they take in its tail.", "The rest of the states lies in shells that aren't named, such as most elements' outer s, or in no orbital, as between the atoms. Most metals' empty p shells aren't projected on, so their neighbours' counts and shares take in part of that weight."], "structure": {"cell": {"a": 3.458, "b": 3.734, "c": 3.903}, "sites": [["Ti", "1a", 0, 0, 0], ["Ni", "1d", 0.5, 0, 0.5], ["Rh", "1f", 0.5, 0.5, 0], ["Cu", "1g", 0, 0.5, 0.5]], "relaxed_in": "r²SCAN", "starting_structure": "a calculated one from the Alexandria database"}, "values": {"filled_shells": {"Ti 3d": {"electrons_per_atom": 2.9, "centre_eV": -3.21, "lower_mark_eV": -5.4, "upper_mark_eV": -1.1}, "Ni 3d": {"electrons_per_atom": 8.9, "centre_eV": -2.29, "lower_mark_eV": -4.2, "upper_mark_eV": -1.2}, "Rh 4d": {"electrons_per_atom": 8.4, "centre_eV": -3.55, "lower_mark_eV": -5.4, "upper_mark_eV": -1.4}, "Cu 3d": {"electrons_per_atom": 9.7, "centre_eV": -3.66, "lower_mark_eV": -4.9, "upper_mark_eV": -2.1}}, "states_at_the_fermi_level_per_eV_per_atom": 0.21, "mean_states_per_eV_per_atom_in_ranges_from_the_fermi_level": {"−1.5 to 0 eV": 0.67, "−0.3 to 0 eV": 0.11, "0 to 0.3 eV": 0.49, "0 to 1.5 eV": 1.22}, "shares_at_the_fermi_level_percent": {"Ti 3d": 52, "Ni 3d": 12, "Cu 3d": 7, "Rh 4d": 7, "the rest": 22}, "states_at_the_fermi_level_per_eV_per_atom_of_its_element": {"Ti 3d": 0.43, "Ni 3d": 0.1, "Rh 4d": 0.059, "Cu 3d": 0.059}}, "ground_state": {"method": "r²SCAN", "program": "our DFT code", "energy_above_hull_meV_per_atom": 23, "magnetic_order": "none"}, "notes_on_the_results": {"notes": ["Within 1.5 eV of the Fermi level the density of states, per eV and atom and averaged over about 0.1 eV, is highest (1.68) at −1.20 eV. Within 1.5 eV of the Fermi level it is lowest (0.082) at −0.25 eV."]}, "run_times": {"this_property": ["Our DFT code, r²SCAN single point with density of states (4 atoms, 900 k-points, 5,814-point k-mesh for the density of states): 45 s on 4 vCPUs (AMD EPYC)."]}}